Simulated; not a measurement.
{"formula": "LiBH4", "space_group": "P6_3mc", "property": "effective masses", "method": {"name": "r²SCAN without spin–orbit coupling or phonons, as the bare bands' conductivity masses, averaged over each edge's carriers at 300 K", "program": "The DFT code and BoltzTraP2 26.3.1", "known_error": "In our tests against HSE06 with spin–orbit coupling, r²SCAN's mean masses were 8% off for the electrons of 12 semiconductors and 13% off for the holes of nine, which were mostly too light."}, "notes": ["A carrier's mass is the harmonic mean over directions.", "The distance to the next band is the least at one k-point, among the states within 0.1 eV of the edge.", "Coordinates of k are in the reciprocal axes of the conventional cell.", "The remaining notes are on the crystal's structure and ground state.", "A real form can lie above another if it is made at high pressure or temperature. DFT can also misrank two forms, as r²SCAN puts rutile above anatase, and hcp Co above bcc.", "The gap in r²SCAN is typically 20 to 30% too narrow, by our tests."], "caution": "The crystal's structure or ground state is in some doubt; see the notes after the results.", "structure": {"cell": {"a": 4.186, "c": 7.231}, "sites": [["Li", "2b", "1/3", "2/3", 0], ["B", "2b", "1/3", "2/3", 0.5719], ["H", "2b", "1/3", "2/3", 0.7395], ["H", "6c", 0.1757, 0.8243, 0.5149]], "relaxed_in": "r²SCAN", "starting_structure": "a calculated one from the Materials Project"}, "values": {"electron_mass_mₑ": 1.1, "electron_masses_by_direction_mₑ": {"in the ab plane": 0.88, "along c": 2.2}, "electron_density_of_states_mass_mₑ": 3.8, "effective_density_of_conduction_states_at_300_K_per_cm3": 1.9e+20, "conduction_bottom_at": "near k = (0.5, 0, 0.22)", "distance_to_the_next_conduction_band_eV": 0.26, "hole_mass_mₑ": 2.3, "hole_masses_by_direction_mₑ": {"in the ab plane": 1.6, "along c": 28}, "hole_density_of_states_mass_mₑ": 9.3, "effective_density_of_valence_states_at_300_K_per_cm3": 7.2e+20, "valence_top_at": "near k = (0.03, 0, 0)", "distance_to_the_next_valence_band_eV": 0.0}, "ground_state": {"method": "r²SCAN", "program": "dft", "energy_above_hull_meV_per_atom": 35, "magnetic_order": "none"}, "notes_on_the_results": {"notes": ["The remaining notes are on the crystal's structure and ground state.", "The crystal's relaxation moved far from the starting structure.", "The crystal lies 35 meV per atom above another structure of this formula, one from the Materials Project in space group Pnma."]}, "run_times": {"this_property": ["r²SCAN single point with band energies, 3 runs (12 atoms, 144 k-points): from 5 s (bands at 2 k-points) to 8 s (bands at 98 k-points) on 4 vCPUs (AMD EPYC), summing to 21 s.", "r²SCAN single point with band energies, 4 runs (12 atoms, 144 k-points): from 5 s (bands at 240 k-points) to 7 s (bands at 320 k-points) on 16 vCPUs (AMD EPYC), summing to 25 s.", "BoltzTraP2, band interpolation and Boltzmann transport (12 atoms, 7 bands, 597 irreducible k-points): 54 s on 4 vCPUs (AMD EPYC).", "Together these used 12 vCPU-minutes."]}}